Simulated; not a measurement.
{"formula": "Ni4In2N", "space_group": "I4/mmm", "property": "electric field gradients and quadrupole couplings", "method": {"name": "r²SCAN", "program": "our DFT code", "known_error": "In our tests on 74 crystals, none a known magnet or with a U, 83 quadrupole couplings lay typically 10% from the measured ones, but small ones can be far off, and in four salts with nearly degenerate d orbitals Fe's Mössbauer splittings were mostly 1.6 to 3 times too large."}, "notes": ["The gradients are for atoms at rest. Vzz is the tensor's principal value of largest size. A coupling is the size of eQVzz/h, for the isotope's tabulated quadrupole moment Q (Stone, IAEA, INDC(NDS)-0833, 2021). A site's number counts its element's sites in the structure's order.", "Spin–orbit coupling is left out, which can move the gradients at and beside In. In our tests it moved some heavy elements' by next to nothing, and Bi's in Bi₂Se₃ by over half."], "caution": "Some of these results are doubtful; see the notes after them.", "values": {"sites": {"Ni1": {"Vzz_1e21_V_per_m2": 3.32, "asymmetry": 0.85, "isotope": "61Ni", "quadrupole_coupling_size_MHz": 13.0, "highest_NQR_line_MHz": 7.25}, "Ni2": {"Vzz_1e21_V_per_m2": 1.79, "asymmetry": 0.0, "isotope": "61Ni", "quadrupole_coupling_size_MHz": 7.02, "highest_NQR_line_MHz": 3.51}, "In": {"Vzz_1e21_V_per_m2": -1.8, "asymmetry": 0.0, "Vzz_axis": "along c (towards a neighbouring Ni)", "isotope": "115In", "quadrupole_coupling_size_MHz": 33.6, "highest_NQR_line_MHz": 5.59}, "N": {"Vzz_1e21_V_per_m2": 1.03, "asymmetry": 0.0, "isotope": "14N", "quadrupole_coupling_size_MHz": 0.508, "highest_NQR_line_MHz": 0.381}}}, "structure": {"cell": {"a": 3.755, "c": 13.329}, "sites": [["Ni", "4c", 0, 0.5, 0], ["Ni", "4e", 0, 0, 0.1372], ["In", "4e", 0, 0, 0.3343], ["N", "2a", 0, 0, 0]], "relaxed_in": "r²SCAN", "starting_structure": "a calculated one from the Alexandria database"}, "ground_state": {"method": "r²SCAN", "program": "our DFT code", "energy_above_hull_meV_per_atom": 103, "magnetic_order": "ferromagnetic", "kind_of_order_is_decided_in_this_method": false}, "notes_on_the_results": {"notes": ["The run for the nuclei lost most of the crystal's weak moments, so its values aren't those of the magnetic state.", "By Löwdin's projections, In's p orbital along the axis of Vzz holds 0.81 electrons, and the two across it 0.74 each on average. These counts move charge from anions to cations, so they compare only between sites with like neighbours, and to about 0.03 electron. In our tests an imbalance of under 0.2 electron followed the gradient poorly.", "The gradient at Ni1 and Ni2 is less sure than the known error says. In our repeats of gradients over 0.3 × 10²¹ V/m² that passed our other checks, our DFT code's and VASP's sizes differed by over a quarter at 17 of 48 sites of Ni and 12 of 44 of Ir, against 4% of all others.", "At Ni1, Ni2 and N, a coarser mesh of k-points may change the gradient by up to a quarter, or by 0.04 × 10²¹ V/m² where it is small.", "Where the asymmetry is near 1, Vzz's sign and axis say little.", "The remaining notes are on the crystal's structure and ground state.", "The magnetic order is undecided, since the lowest states are too close to rank with confidence. DFT often gives a metal weak moments that the real one lacks, so this one's may not be real."]}, "run_times": {"this_property": ["Our DFT code, r²SCAN single point with electric field gradients, 2 runs (7 atoms, spin-polarised): 62 s (1,944 k-points) and 2.6 min (4,096 k-points) on 16 vCPUs (Intel Xeon).", "Our DFT code, r²SCAN single point (7 atoms, 1,125 k-points, spin-polarised): 2.2 min on 4 vCPUs (Intel Xeon).", "Together these used 67 vCPU-minutes."]}}